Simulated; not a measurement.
{"formula": "NiIrSn2", "space_group": "Pnnm", "property": "optical response and colour of a metal", "method": {"name": "r²SCAN", "program": "dft", "known_error": "In our tests on 21 metals, its reflectance near 633 nm missed the measured one by 4 percentage points in the median, but by 19 to 28 in copper, TiN and AuAl₂, and in an earlier test by 38 in VN."}, "notes": ["The spectrum is that of independent particles, without local fields or spin–orbit coupling. The free electrons' damping isn't calculated, but taken as 0.1 eV. The transitions between bands are smeared by 0.1 eV, and their lifetimes, which would smooth peaks and dips, are left out.", "A reflectance is a flat surface's at normal incidence, and the colour is that of its mirror reflection in daylight. They and ε are means over polarisations. The film is free-standing and has that mean ε, and the sunlight is AM1.5G. The sphere is far smaller than the wavelength, and a value for a range is a mean over photon energy.", "The lowest plasmon is taken as the first energy at which ε₁ rises through zero with an ε₂ under 2, or under 5 if that zero is sharp. The strongest peak of energy loss can lie far higher. Over 8 eV ε₁ often grazes zero, so the plasmon can be many eV wide, and another zero could have counted. Its energy hasn't been tested against measurement."], "values": {"unscreened_plasma_energy_of_free_electrons_eV": 5.47, "least_unscreened_plasma_energy_over_polarisations_eV": 4.19, "polarisation_of_plasmon_and_onset": "along b", "lowest_plasmon_eV": 15.58, "interband_onset_eV": null, "reflectance_percent": {"450 nm": 44, "550 nm": 52, "633 nm": 56, "650 nm": 57}, "permittivity_at_633_nm": {"ε1": -6.6, "ε2": 14}, "interband_ε2": {"0.5 eV": 75, "0.75 eV": 31, "1 eV": 27, "1.25 eV": 23, "1.5 eV": 20, "2 eV": 13, "3 eV": 9.3, "5 eV": 11}, "plasmonic_quality_−ε1/ε2_at_633_nm": 0.48, "colour_CIELAB": {"L*": 77, "a*": 0, "b*": 9, "C*": 9}, "sunlight_absorbed_by_an_opaque_piece_percent": 40, "daylight_through_a_10_nm_film_percent": 36, "width_of_hyperbolic_range_eV": 0.0, "absorption_of_a_small_sphere_in_water_um2_per_um3": {"400 to 700 nm": 19, "700 to 1350 nm": 6.4}, "mean_interband_ε2_from_800_to_2500_nm": 32}, "structure": {"cell": {"a": 5.288, "b": 7.005, "c": 3.978}, "sites": [["Ni", "2a", 0, 0, 0], ["Ir", "2d", 0, 0.5, 0.5], ["Sn", "4g", 0.2551, 0.3316, 0]], "relaxed_in": "r²SCAN", "starting_structure": "a guess, made by putting other elements into another crystal's structure, and relaxing or resizing it with learned potentials"}, "ground_state": {"method": "r²SCAN", "program": "dft", "energy_above_hull_meV_per_atom": 0, "magnetic_order": "none"}, "notes_on_the_results": {"notes": ["The free electrons' plasma energy is 5.47 eV (4.2 along a, 6.1 along b and 5.9 along c). The plasmon is given for light polarised along b, where the crystal conducts best. That polarisation's ε₁ first rises through zero at 3.32 eV, but with an ε₂ of 8.4 that is too damped to count as a plasmon. The lowest zero that is sharp, or has little loss, is the plasmon at 15.58 eV.", "Up to 8 eV, the mean ε₂ of the transitions between bands has a local peak of 13 at 4.3 eV. For light polarised along b, the ε₂ of the transitions between bands is already over 1 at 0.3 eV, the lowest energy that is looked at, so no onset is given. A clear window, in which it stays under 1 just above the plasmon, is looked for only where the plasmon lies under 5 eV.", "At 633 nm, by axis, ε is 3.3 + 8.8i along a, −8.8 + 15i along b and −14 + 17i along c. Depending on the polarisation, it reflects 35% along a, 63% along b and 71% along c, a contrast of 36 points.", "The absorption of a small sphere of it in water has no strong, clear peak between 0.5 and 5 eV, but rises to 49 μm² per μm³ by 5 eV. The sphere's plasmon needs ε₁ near −3.5 and a small ε₂.", "From 1.45 eV to 3.31 eV, ε₁ is negative for one polarisation and positive for another, and that is the widest of several such stretches. But to count as hyperbolic it has to be larger in size than ε₂ in both, and no such range is 0.05 eV wide. Within that stretch it comes nearest at 2.41 eV, where ε is 6.1 + 8.0i along a, −5.1 + 12i along b and −7.2 + 9.4i along c."]}, "run_times": {"this_property": ["r²SCAN single point with independent-particle optics (8 atoms, 384 k-points, 192-point k-mesh for the optics, 130 bands, k·p interpolation between the k-points): 2.0 min on 4 vCPUs (AMD EPYC)."]}}